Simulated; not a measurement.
{"formula": "SrO2", "space_group": "I4/mmm", "property": "a structure, formation energy and energy above competing phases from up to four learned potentials", "method": {"name": "a look by learned potentials, starting from the crystal as relaxed in r²SCAN", "program": "UPET 0.3.1; MACE 0.3.16; ASE 3.30", "run_in": "the learned potential PET-MAD", "as_run": ["Learned potentials relaxed the crystal again, with its symmetry kept, so the structure and all values here come from their relaxations and not from DFT's. They give no moments and no gap. This is PET-MAD's structure."], "in_general": "Up to four learned potentials, and not DFT, relax the crystal, its elements and its likeliest competing phases: PET-MAD 1.6 and PET-OMATPES, which learned r²SCAN, and PET-OMat and MACE-MPA-0, which learned PBE. The first that suits it gives the values. None has dispersion or tells magnetic orders apart. For nine in ten dense, nonmagnetic crystals, volume was within 1% of r²SCAN's, and energy above competing phases within 25 meV per atom. ASE relaxes each structure, and our own scripts compare their energies. A gas is taken as a solid, with a fixed correction to r²SCAN's gas in the potentials that learned that functional."}, "notes": ["potential | learned from | space group | volume (Å³ per atom) | formation energy (eV per atom) | height above the lowest mixture (meV per atom) | height above the formula's lowest other listed structure (meV per atom)", "Fixed settings of the potentials' relaxations of a crystal and its competing phases, unless a run says otherwise: BFGS moves the atoms and the cell together, in steps of up to 0.15 Å, until the forces are under 0.003 eV/Å or ten energies in a row lie within 0.04 meV per atom. It stops after 300 steps, or fewer in a cell of over 20 atoms, and has then settled only if its energy moved by under 2 meV per atom in the last fifth of those steps."], "values": {"volume_in_a_learned_potential_at_its_own_relaxed_structure_in_Å³_per_atom": 13.97, "formation_energy_in_a_learned_potential_at_its_own_relaxed_structures_in_eV_per_atom": -2.106, "energy_above_competing_phases_in_a_learned_potential_at_its_own_relaxed_structures_in_meV_per_atom": 7}, "structure": {"cell": {"a": 3.538, "c": 6.675}, "sites": [["Sr", "2a", 0, 0, 0], ["O", "4e", 0, 0, 0.3885]], "relaxed_in": "r²SCAN", "starting_structure": "a measured one from the Crystallography Open Database"}, "notes_on_the_results": {"notes": ["Learned potentials relaxed the crystal again, with its symmetry kept, so the structure and all values here come from their relaxations and not from DFT's. They give no moments and no gap. This is PET-MAD's structure.", "Relaxed SrO₂: space group I4/mmm, 3 atoms in the primitive cell, 13.97 Å³ per atom, 4.74 g/cm³", "{\"group\": \"I4/mmm\", \"cell\": {\"a\": 3.534, \"c\": 6.711}, \"sites\": [[\"Sr\", \"2a\", 0, 0, 0], [\"O\", \"4e\", 0, 0, 0.3886]]}", "Neighbours: Sr has 10 O at 2.61 Å. O has 1 O at 1.50 Å and 5 Sr at 2.61 Å. The shortest Sr–Sr distance is 3.53 Å.", "PET-MAD | r²SCAN | I4/mmm | 13.97 | −2.106 | −99 | 7", "PET-OMATPES | r²SCAN | I4/mmm | 14.01 | −2.074 | −86 | 10", "PET-OMat | PBE | I4/mmm | 14.53 | −1.879 | −61 | 48", "MACE-MPA-0 | PBE | I4/mmm | 14.76 | −1.825 | −37 | 17", "Each potential's energies are on its own scale. It relaxed the elements too, and the listed phases that were likeliest to compete: 2 compounds of other formulas and 2 other structures of this formula. In PET-MAD the energy above these competing phases is 7 meV per atom, which is the height above the lowest other listed structure.", "In PET-MAD, PET-OMATPES and PET-OMat, the lowest mixture is 67% SrO (from the Materials Project, space group Fm-3m) and 33% elemental O (based on a solid in space group C2/m), by atoms. In MACE-MPA-0, it is 67% SrO (from the Materials Project, space group Fm-3m) and 33% elemental O (based on a solid in space group Cmmm, relaxed from C2/m), by atoms. In each potential, the formula's lowest other listed structure is SrO₂ (from OQMD, space group C2/c).", "Relaxing the crystal took 10 steps in PET-MAD, 10 steps in PET-OMATPES (from PET-MAD's result), 13 steps in PET-OMat and 12 steps in MACE-MPA-0."]}, "run_times": {"this_calculation": ["The learned potentials MACE-MPA-0, PET-MAD, PET-OMat and PET-OMATPES, relaxation in each, 9 runs: from 16 s (1 atom) to 48 s (8 atoms) on 4 vCPUs (AMD EPYC), summing to 4.5 min."]}}